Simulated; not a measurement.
{"material": "amorphous Si₆₉N₁₆H₁₅ at 2.211 g/cm³", "nominal_atomic_percent": {"H": 15.0, "N": 16.0, "Si": 69.0}, "how_its_cells_were_made": "Learned potentials (NEPs) cooled 6 melts of about 110 atoms (starting temperature 2600 to 3100 K) at 6.2 to 22 K/ps, at the stated density. Of several coolings of each, the amorphous one of lowest energy was annealed by the learned potential PET-MAD. The amorphous ones were 6 from NEP89. VASP, in r²SCAN+rVV10 without spin, then relaxed each glass's atoms at 0 K. Springs hindered gas molecules from forming while it was hot, and where there is Si they also hinder any O from bonding to C or H. The density is an input. So fast a quench leaves far more dangling bonds than a real film has, and the composition may really crystallise or unmix.", "cell": "Number 3 of 6. One cell's values scatter about the glass's.", "atoms_in_the_cell": {"H": 16, "N": 18, "Si": 76}, "structure": {"method": "A learned potential's quench, last relaxed in r²SCAN+rVV10 by our DFT code.", "cubic_cell_side_angstrom": 12.175, "positions_angstrom": {"H": [[6.67, 4.3, 2.04], [1.7, 5.03, 2.88], [2.37, 2.46, 6.39], [1.21, 10.39, 0.27], [1.64, 8.32, 11.46], [2.96, 11.32, 11.16], [3.55, 5.8, 4.78], [3.73, 0.51, 8.75], [3.38, 6.99, 0.25], [0.24, 3.36, 8.44], [1.32, 7.25, 3.52], [5.7, 0.86, 11.76], [2.25, 9.18, 8.78], [1.46, 4.49, 5.92], [0.89, 0.41, 5.23], [3.91, 8.79, 6.68]], "N": [[3.91, 0.66, 5.36], [12.05, 7.09, 0.84], [2.18, 3.2, 1.01], [0.78, 8.28, 6.84], [5.39, 4.42, 12.03], [6.13, 5.7, 4.35], [11.86, 9.58, 9.18], [4.22, 4.36, 2.71], [11.94, 10.14, 5.11], [2.39, 10.57, 4.51], [1.26, 11.07, 7.23], [2.47, 2.6, 3.76], [1.42, 8.11, 4.05], [5.47, 6.57, 1.7], [11.86, 4.24, 1.25], [11.91, 2.22, 11.51], [10.94, 7.62, 4.7], [4.59, 3.48, 5.45]], "Si": [[3.38, 11.91, 3.98], [9.4, 6.61, 9.23], [0.68, 7.17, 11.47], [11.07, 8.51, 1.28], [0.4, 10.22, 1.51], [5.14, 11.91, 6.25], [8.76, 3.33, 0.58], [1.95, 1.14, 2.9], [2.38, 1.46, 9.08], [8.83, 0.54, 7.88], [11.73, 1.26, 2.84], [5.39, 4.85, 1.54], [3.03, 1.65, 0.89], [7.06, 9.2, 7.47], [8.12, 1.74, 4.2], [9.51, 0.17, 10.09], [10.94, 11.88, 1.35], [1.82, 5.18, 10.93], [6.27, 7.03, 3.19], [9.76, 4.18, 9.25], [2.31, 0.49, 11.24], [0.72, 3.54, 0.06], [7.43, 3.79, 9.25], [5.35, 1.25, 0.99], [10.3, 0.78, 4.59], [9.11, 5.54, 1.8], [5.07, 9.54, 6.13], [7.09, 4.55, 11.44], [11.32, 5.96, 4.22], [5.53, 9.05, 3.89], [8.29, 7.67, 2.34], [11.51, 7.83, 9.56], [11.56, 11.27, 9.72], [5.3, 3.48, 7.06], [6.25, 5.44, 8.01], [10.72, 3.23, 2.15], [3.31, 2.3, 5.25], [1.03, 9.55, 8.01], [0.02, 0.45, 11.66], [10.26, 10.59, 4.84], [0.12, 5.09, 6.16], [7.96, 6.96, 7.27], [5.41, 12.16, 8.61], [8.22, 10.7, 11.34], [4.65, 7.68, 0.64], [4.61, 4.84, 4.36], [4.59, 6.48, 9.32], [10.84, 1.34, 6.86], [5.0, 11.5, 2.28], [11.2, 3.53, 7.52], [8.64, 3.47, 5.69], [2.44, 5.67, 8.7], [1.1, 11.15, 5.52], [6.47, 10.13, 9.68], [0.59, 6.78, 7.73], [0.52, 0.28, 8.04], [0.19, 8.46, 5.22], [1.98, 9.48, 3.19], [4.14, 4.71, 10.8], [6.79, 1.84, 8.08], [7.04, 10.75, 3.14], [7.2, 11.98, 5.11], [4.03, 9.4, 2.08], [7.8, 6.89, 10.98], [7.57, 1.7, 1.83], [9.62, 4.52, 3.85], [5.7, 8.08, 10.67], [10.05, 8.59, 3.5], [10.21, 2.49, 10.99], [3.55, 3.52, 8.78], [8.6, 10.77, 6.57], [2.57, 3.88, 2.57], [7.36, 5.39, 5.56], [8.44, 11.68, 1.36], [11.45, 5.81, 1.8], [8.89, 8.54, 0.18]]}}, "density": {"method": "It's an input.", "g_per_cm3": 2.21}, "pressure": {"method": "The static pressure at that density, in r²SCAN+rVV10 by our DFT code.", "known_error": "It was within 1.5 GPa of VASP's in 19 films. It depends on the quench, and isn't a prediction of a deposited film's stress.", "gpa": -1.1}, "thermal_conductivity": {"method": "Calculated by the harmonic theory of Allen and Feldman, in r²SCAN+rVV10 without spin, by our plane-wave PAW DFT code. That relaxed the cell's atoms again at its volume, to 0.003 eV/Å, and found its force constants by perturbation theory, at 500 eV and the k-point (¼, ¼, ¼). They were interpolated to 4×4×4 wavevectors. The long-ranged forces of the Born charges are left out in this cell, where the filled and empty levels at that k-point, which may be a defect's, lie within 0.5 eV, and the levels there are smeared by 0.05 eV. A mode's diffusivity sums its couplings to the others by the heat flux, and we gave that sum's delta function a Gaussian's standard deviation of 1.2 meV, which is four spacings of the lower half of the modes. The modes have Bose–Einstein statistics, and the structure is frozen at every temperature. Anharmonicity, the long free paths of sound waves, any electrons' heat and a film's interfaces are left out.", "known_error": "It failed its check, and can read far too low. For 17 films of silicon nitride, silicon and carbon at room temperature, it gave a median 0.7 of the measured value, and 0.4 to 1.0 for eight in ten. It told them apart no better than one constant does. Hydrogenated silicon came out at a third of the measured value, and a bulk diamond-like carbon at under a tenth. Three carbon films read 0.8 to 1.5 at room temperature, and 0.4 to 0.9 at 100 K.", "cautions": ["Some of these results are doubtful; see the notes after them."], "at_300_k_w_per_m_k": 0.659, "along_x_y_and_z_at_300_k_w_per_m_k": [0.61, 0.702, 0.667], "by_temperature_w_per_m_k": {"100 K": 0.383, "150 K": 0.511, "200 K": 0.586, "250 K": 0.631, "300 K": 0.659, "400 K": 0.692, "500 K": 0.709, "600 K": 0.718}, "notes_on_the_results": {"cautions": ["In this cell, halving or doubling the Gaussian changes the value at 100 K by 14%."]}}, "run_times": ["r²SCAN+rVV10 relaxation, perturbation theory and Allen–Feldman sums in our DFT code (110 atoms): 1,663 s on 16 vCPUs (AMD EPYC)."]}